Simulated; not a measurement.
{"material": "amorphous Ga₂O₃", "defect": "interstitial Cl", "method": "These results are calculated by density functional theory, in the hybrid HSE06 unless a key names another functional. The film is modelled by 6 periodic cells, with no surface, which were chosen from 8 for a low energy and a wide gap. First the learned potential PET-MAD-S 1.6 quenched them from the melt at about 50 K/ps, with springs to keep hot anions from pairing. r²SCAN then aged each by keeping whichever of over 100 local disturbances lowered it, and r²SCAN+rVV10 relaxed it to zero stress. Plain r²SCAN then relaxed its atoms once more. Each site is a random hollow of a cell. The film only relaxes about the defect, and isn't melted or annealed with it, so an impurity that was there during growth may be bonded otherwise. The search can move the defect by a bond or more, and to another place at each charge. Our plane-wave PAW DFT code relaxed each charge at fixed volume and spin, first in r²SCAN (500 eV) from distorted starts and from the neighbouring charges' structures, and then in HSE06 (450 eV) from the best of those, at the k-point (¼, ¼, ¼), with Γ too for the band edges. Spin–orbit coupling and zero-point motion are left out. Charged cells have Kumagai and Oba's correction, and vertical levels that of Gake et al., both in our own code, with the film's dielectric constants from perturbation theory in r²SCAN, at Γ in one to three of its cells.", "known_error": "In our tests, mostly on vacancies, H and main-group guests in oxides and nitrides, a site's thermodynamic level in HSE06 moved by 0.05 eV in VASP at the same structures (root mean square), by 0.2 in a cell four times as large, and by 0.2 with 60% more starts, which moved a mean of six sites by 0.1. Most hardly moved, and a few by 1 eV or more. Those starts moved HSE06's vertical levels by 0.4 eV, and formation energies in both HSE06 and r²SCAN by 0.2, apart from two sites in Si₃N₄. Where we compared them, HSE06's gaps of such cells lay from about 1.5 eV under measured ones (SiO₂ and AlN) to about 1 over (Nb₂O₅), so whether a level near an edge is in a real film's gap isn't settled.", "check_against_measurements": "In HSE06, eleven vertical levels in amorphous oxides were 0.9 eV from measured absorption, photoemission and detrapping energies (root mean square), which misses our bar of 0.6, though an absorption also has the attraction that these leave out. The error in a change was 1.2 eV, against 2.1 for predicting none. HSE06's thermodynamic levels in two silicate glasses failed against redox potentials in melts: under 80% of pairs were in order, and changes were worse than predicting none. A melt compensates each charge and these cells don't, and the errors follow the defect's charge, by about 1 eV for each unit.", "definitions": "A level is the Fermi level at which two relaxed charges are equal in energy, whatever barrier lies between them. A vertical level keeps the atoms of its first charge, and has no attraction between electron and hole. Each method's edges are its own highest filled and lowest empty levels of the same cell with nothing added. They can be tail states, and they and the film's own traps can lie on the miscoordinated atoms that a fast quench leaves. U is the level at which a charge gains an electron less that at which it loses one. It is given only at sites where every carrier is on or beside the defect, so its mean needn't be the difference of the mean levels. A carrier counts as spread if under about half of it lies in a sphere of 15 atoms' volume. So small a cell can't hold a shallow, hydrogen-like state. A state with no unpaired electron is spin-restricted. Each method has its own state of each charge, which is the lowest that it found, except that one with a spread carrier has to be 0.7 eV lower to count, and one with a carrier trapped elsewhere 0.5 eV. Charges that weren't tried can be lower, as the film itself can trap further carriers. A bond is any contact within 0.45 Å of the covalent radii's sum that no third atom bridges at over 80°. Formation energies have the Fermi level at the method's own valence edge, and exchange atoms with Cl₂ molecules. They leave out what the glass itself gained, where undoing the defect shows a gain. An atom's spin or share is that in its Voronoi cell.", "charges_tried": ["+1", "0", "−1"], "site": "5 of 6", "place_angstrom": [5.74, 6.63, 4.4], "the_host_cells_atoms_by_number_of_bonds_in_r2scan": {"Ga": {"4": 17, "5": 22, "6": 3}, "O": {"2": 1, "3": 54, "4": 8}}, "structure_before_relaxing_made_from_the_r2scan_host": {"lattice_angstrom": [[10.882, 0.037, -0.084], [0.038, 10.499, -0.013], [-0.081, -0.012, 10.532]], "positions_angstrom": {"Ga1": [6.39, 2.27, 8.42], "Ga2": [7.03, 3.82, 4.78], "Ga3": [2.25, 4.35, 4.91], "Ga4": [0.13, 8.71, 8.74], "Ga5": [3.5, 2.39, 10.21], "Ga6": [4.71, 9.32, 2.86], "Ga7": [4.74, 5.57, 3.38], "Ga8": [6.81, 8.85, 5.44], "Ga9": [7.49, 9.39, 2.06], "Ga10": [9.65, 9.71, 4.56], "Ga11": [5.75, 0.45, 0.28], "Ga12": [3.3, 2.16, 6.96], "Ga13": [8.71, 1.4, 6.09], "Ga14": [9.72, 4.22, 1.78], "Ga15": [6.18, 3.78, 1.15], "Ga16": [8.01, 6.52, 3.33], "Ga17": [10.08, 4.19, 5.67], "Ga18": [5.25, 7.58, 8.38], "Ga19": [0.63, 6.13, 3.08], "Ga20": [3.73, 9.44, 6.24], "Ga21": [4.33, 2.37, 3.46], "Ga22": [3.18, 7.29, 1.44], "Ga23": [5.77, 1.2, 5.47], "Ga24": [9.52, 2.74, 8.77], "Ga25": [3.07, 5.84, 9.56], "Ga26": [6.02, 7.25, 0.77], "Ga27": [4.87, 4.76, 6.8], "Ga28": [2.9, 10.19, 8.76], "Ga29": [0.58, 1.2, -0.06], "Ga30": [8.49, 0.08, 9.2], "Ga31": [8.65, 1.69, 1.49], "Ga32": [2.4, 0.4, 1.94], "Ga33": [0.32, 1.85, 3.88], "Ga34": [8.45, 7.88, 9.49], "Ga35": [7.88, 5.08, 9.71], "Ga36": [0.38, 5.89, -0.16], "Ga37": [10.35, 8.97, 1.28], "Ga38": [7.83, 6.4, 6.58], "Ga39": [0.29, 7.05, 6.09], "Ga40": [1.63, 9.01, 3.83], "Ga41": [1.24, 3.59, 8.26], "Ga42": [2.48, 4.13, 1.76], "O43": [3.3, 8.77, 4.62], "O44": [4.2, 0.75, 2.54], "O45": [6.68, 0.57, 9.2], "O46": [1.09, 10.23, 9.18], "O47": [3.31, 4.25, 0.1], "O48": [1.93, 6.86, 0.17], "O49": [5.47, 10.03, 6.07], "O50": [6.59, 7.87, 9.62], "O51": [7.78, 3.4, 8.97], "O52": [6.71, 4.86, 6.34], "O53": [6.95, 1.89, 6.66], "O54": [4.81, 3.92, 2.36], "O55": [4.06, 1.87, 5.28], "O56": [8.02, 7.46, 4.92], "O57": [10.19, 2.4, 2.28], "O58": [9.59, 5.05, 0.06], "O59": [0.23, 2.86, 9.76], "O60": [0.67, 10.34, 1.18], "O61": [6.36, 7.61, 6.83], "O62": [7.96, 3.42, 1.56], "O63": [9.43, 1.32, -0.16], "O64": [10.18, 0.94, 4.99], "O65": [4.86, 3.08, 7.71], "O66": [0.5, 3.53, 4.64], "O67": [2.97, 9.03, 2.12], "O68": [3.84, 8.72, 7.99], "O69": [7.64, 7.46, 1.82], "O70": [0.21, 8.63, 5.06], "O71": [11.5, 7.93, 2.47], "O72": [10.33, 7.66, 10.18], "O73": [4.34, 5.92, 8.11], "O74": [3.88, 0.43, 10.1], "O75": [8.68, 3.15, 5.12], "O76": [9.2, 9.07, 8.25], "O77": [1.01, 7.71, 7.57], "O78": [4.12, 4.98, 5.07], "O79": [0.69, 4.83, 1.65], "O80": [2.37, 3.75, 6.66], "O81": [9.24, 1.18, 7.84], "O82": [6.21, 2.33, 4.04], "O83": [9.22, -0.9, 2.78], "O84": [6.7, 5.23, 3.6], "O85": [2.81, 5.82, 2.65], "O86": [6.5, 5.37, 0.25], "O87": [10.45, 3.56, 7.34], "O88": [1.27, 6.02, 4.84], "O89": [5.7, 9.27, 1.15], "O90": [4.94, 7.18, 2.47], "O91": [2.6, 3.2, 3.38], "O92": [2.5, 2.25, 8.68], "O93": [1.51, 0.41, 3.61], "O94": [8.66, 9.34, 0.27], "O95": [6.35, 9.35, 3.68], "O96": [9.68, 5.94, 6.08], "O97": [2.8, 0.35, 7.02], "O98": [7.14, 0.73, 1.64], "O99": [4.34, 7.11, -0.1], "O100": [8.36, 6.29, 8.43], "O101": [9.62, 5.59, 3.08], "O102": [5.41, 2.44, 10.53], "O103": [2.17, 1.97, 0.94], "O104": [1.34, 5.28, 8.9], "O105": [8.18, 10.11, 5.59], "Cl106": [5.74, 6.63, 4.4]}}, "gap_in_hse06_ev": 3.75, "gap_in_r2scan_ev": 2.52, "levels": [{"charges": "+1/0", "above_valence_edge_in_hse06_ev": 1.97, "below_conduction_edge_in_hse06_ev": 1.79, "above_valence_edge_in_r2scan_ev": 0.89}, {"charges": "0/−1", "above_valence_edge_in_hse06_ev": 1.4, "below_conduction_edge_in_hse06_ev": 2.35, "above_valence_edge_in_r2scan_ev": 0.61}, {"charges": "+1/−1", "above_valence_edge_in_hse06_ev": 1.68, "below_conduction_edge_in_hse06_ev": 2.07, "above_valence_edge_in_r2scan_ev": 0.75}], "vertical_levels": [{"from_charge": "0", "to_charge": "−1", "above_valence_edge_in_hse06_ev": 3.22, "below_conduction_edge_in_hse06_ev": 0.53}], "u_by_charge_in_hse06_ev": {"0": -0.57}, "states_in_hse06": [{"charge": "+1", "unpaired_electrons": 0, "carriers": "on or beside the defect", "lowest_of_the_charges_tried_at_fermi_levels": "below 1.68 eV", "formation_energy_in_hse06_ev": -0.19, "formation_energy_in_r2scan_ev": 0.43, "correction_included_in_hse06_ev": 0.34, "bonds_of_the_added_Cl": "O at 1.71 Å", "new_bonds_between_anions": ["O43–Cl106 at 1.71 Å"], "other_minima": [{"uncorrected_energy_over_this_in_hse06_ev": 0.26, "unpaired_electrons": 0}, {"uncorrected_energy_over_this_in_hse06_ev": 0.99, "unpaired_electrons": 2, "carriers": "some trapped elsewhere in the film"}], "unpaired_electrons_tried_in_either_method": [0, 2], "starts": {"HSE06": 3, "r²SCAN": 23}, "largest_force_ev_per_angstrom": 0.018, "relaxed_positions_of_atoms_that_moved_over_0.15_angstrom": {"Ga6": [4.83, 9.47, 2.66], "Ga10": [9.49, 9.66, 4.53], "Ga20": [3.72, 9.6, 6.43], "Ga40": [1.41, 9.03, 3.78], "O43": [2.86, 8.73, 5.05], "O49": [5.35, 9.99, 5.81], "O67": [3.02, 8.99, 2.36], "O68": [3.88, 8.83, 8.1], "O70": [0.04, 8.55, 5.0], "O88": [1.13, 5.93, 4.82], "O90": [5.0, 7.08, 2.36], "O95": [6.37, 9.26, 3.56], "O97": [2.78, 0.46, 7.15], "Cl106": [3.58, 7.19, 5.19]}}, {"charge": "0", "unpaired_electrons": 1, "carriers": "on or beside the defect", "formation_energy_in_hse06_ev": 1.78, "formation_energy_in_r2scan_ev": 1.32, "bonds_of_the_added_Cl": "Ga at 2.55, Ga at 2.59 Å", "atoms_with_most_spin": [{"atom": "O61", "spin": 0.62, "from_the_added_atom_angstrom": 2.3, "bonds": "Ga at 1.97, Ga at 2.03, Ga at 2.11 Å"}, {"atom": "Cl106", "spin": 0.33}], "unpaired_electrons_tried_in_either_method": [1], "starts": {"HSE06": 1, "r²SCAN": 16}, "largest_force_ev_per_angstrom": 0.029, "relaxed_positions_of_atoms_that_moved_over_0.15_angstrom": {"Ga18": [5.15, 7.54, 8.59], "O43": [3.28, 9.08, 4.52], "O61": [6.52, 7.69, 7.1], "O78": [4.15, 4.66, 5.01], "Cl106": [4.93, 7.21, 5.52]}}, {"charge": "−1", "unpaired_electrons": 0, "lowest_of_the_charges_tried_at_fermi_levels": "above 1.68 eV", "formation_energy_in_hse06_ev": 3.18, "formation_energy_in_r2scan_ev": 1.94, "correction_included_in_hse06_ev": -0.05, "bonds_of_the_added_Cl": "Ga at 2.39, Ga at 2.66, Ga at 2.69 Å", "unpaired_electrons_tried_in_either_method": [0], "starts": {"HSE06": 1, "r²SCAN": 14}, "largest_force_ev_per_angstrom": 0.022, "relaxed_positions_of_atoms_that_moved_over_0.15_angstrom": {"Ga6": [4.65, 9.49, 2.88], "O43": [3.22, 9.18, 4.49], "O61": [6.68, 7.79, 7.11], "O78": [4.17, 4.51, 4.99], "O90": [4.93, 7.09, 2.34], "Cl106": [4.69, 7.11, 5.34]}}]}